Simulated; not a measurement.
{"material": "amorphous ZrO₂ on SiGe₃", "family": "amorphous insulators on silicon, germanium and other cubic channels", "design": {"channel": "SiGe3", "host": "Zr", "guest": null, "share": 0.2, "nitrogen": 0}, "what": "one periodic stack of amorphous ZrO₂ and SiGe₃(001), with two interfaces", "formula": "Zr39Ge64O94Si24", "method": "A stack is periodic, with two abrupt interfaces on SiGe₃(001), and has no native oxide, interlayer, hydrogen or fixed charge. The insulator has just enough extra anions to take the electrons of the faces' cut bonds. The channel is an unstrained, ordered cell of eight atoms, and not a random alloy. The insulator was melted and quenched between the faces by the learned potential PET-MAD, with every mass set to 25 u, under restraints that keep the channel whole, its back bonds free of anions, the anions apart and the film unpolarised. Then r²SCAN relaxed it for up to about eight steps at one k-point, with the channel's inner planes held, and lined up the two sides by the potentials at their atoms. The insulator's edges are medians over 6 cells of the glass alone, which PET-MAD quenched and r²SCAN relaxed. They are from PBE0 with 1/ε∞ of exact exchange, in one snapshot of PET-MAD's zero-point and 300 K vibrations. The channel's edges are HSE06's at r²SCAN's lattice, with the valence edge raised as spin–orbit coupling raises r²SCAN's. The code is our DFT code, but for the channel's lattice and spin–orbit shift and the glass's ε∞, which are VASP's.", "check_against_measurements": {"summary": "This method failed its check, against internal photoemission from one group on 12 channels and photoemission from seven groups on silicon. Between channels, a change in the insulator's conduction edge over the channel's valence edge was 0.68 eV off (root mean square), where 0.5 was allowed and predicting no change gives 0.70. A change of insulator was 0.69 eV off for electrons, against 0.64, and 0.87 for holes, against 0.92. Without silica, both were about twice as far off as predicting no change. Against internal photoemission, the conduction edges of insulators other than silica lay 0.5 eV too low on silicon, on average, and 0.5 eV too high on germanium. Barriers for holes were 0.7 eV too high on average, and Al₂O₃'s and HfO₂'s on silicon 0.9 to 2.3 eV too high. Nine of the alloy channels weren't compared, SiGe among them. The channel's gap, which the barrier for electrons subtracts, is unchecked, as are the density, the permittivity and the bonds.", "properties": {}}, "caveats": ["The potential feels no long-range field, and it sets where the ions near the interface end up, and so the interface's dipole. Melting eight pairs again in r²SCAN moved their mean barriers by up to 0.7 eV, and the standard errors leave that out.", "A stack has a gap if r²SCAN gives it over 0.3 eV at its one k-point. The others are averaged in, and the mean is unsound if they are the majority.", "By our own rule, a cell is partly crystallised if its cations' strongest Bragg peak is over half a perfect crystal's. Glassy ones have 0.15 to 0.4 of it, and some lie between.", "The hybrid's gaps of these glasses can miss those of real films by about 2 eV either way. Silica's is 9.9 eV against a measured 8.9 (Afanas'ev and Stesmans, 2000)."], "this_stack": {"electron_barrier_ev": 1.835, "hole_barrier_ev": 2.796, "r2scan_gap_at_one_k_point_ev": 0.419}, "mean_of_all_stacks": {"electron_barrier_ev": 1.693, "hole_barrier_ev": 2.937, "percent_with_a_gap": 90.0}, "partly_crystallised": false, "strongest_bragg_peak_of_the_cations": 0.225, "mean_atom_of_the_channel_faces": {"bonds_to_insulator_anions": 2.0, "bonds_to_insulator_cations": 0.0, "bonds_along_the_face": 0.0, "share_with_under_four_bonds": 0.062}, "largest_force_left_ev_angstrom": 0.133, "quench_ps": 13.8, "structure_from_learned_potential": {"lattice_angstrom": [[11.229, 0.0, 0.0], [0.0, 11.229, 0.0], [0.0, 0.0, 31.044]], "sites_fractional": [["Ge", 0.9883, 0.9834, 0.4426], ["Ge", 0.2769, 0.274, 0.4502], ["Ge", 0.0209, 0.5264, 0.4499], ["Ge", 0.2319, 0.7385, 0.45], ["Ge", 0.516, 0.997, 0.4692], ["Ge", 0.7376, 0.2417, 0.4675], ["Ge", 0.4905, 0.491, 0.4509], ["Ge", 0.7798, 0.774, 0.4447], ["Ge", 0.3819, 0.1128, 0.4108], ["Ge", 0.3733, 0.6242, 0.4057], ["Ge", 0.8596, 0.1331, 0.4091], ["Ge", 0.8782, 0.6231, 0.4019], ["Si", 0.1323, 0.3821, 0.4064], ["Si", 0.1298, 0.8747, 0.4011], ["Si", 0.6341, 0.3707, 0.41], ["Si", 0.6282, 0.8894, 0.4083], ["Si", 0.2542, 0.0022, 0.362], ["Si", 0.2502, 0.5019, 0.3609], ["Si", 0.7493, 0.0027, 0.3617], ["Si", 0.7475, 0.4952, 0.3628], ["Ge", 0.0002, 0.2526, 0.3648], ["Ge", 0.0037, 0.7507, 0.3592], ["Ge", 0.5029, 0.2491, 0.3647], ["Ge", 0.5043, 0.7565, 0.3645], ["Ge", 0.1264, 0.1236, 0.3165], ["Ge", 0.3736, 0.3764, 0.3165], ["Ge", 0.1264, 0.6236, 0.3165], ["Ge", 0.3736, 0.8764, 0.3165], ["Ge", 0.6264, 0.1236, 0.3165], ["Ge", 0.8736, 0.3764, 0.3165], ["Ge", 0.6264, 0.6236, 0.3165], ["Ge", 0.8736, 0.8764, 0.3165], ["Ge", 0.0014, 0.9986, 0.2703], ["Ge", 0.2486, 0.2514, 0.2703], ["Ge", 0.0014, 0.4986, 0.2703], ["Ge", 0.2486, 0.7514, 0.2703], ["Ge", 0.5014, 0.9986, 0.2703], ["Ge", 0.7486, 0.2514, 0.2703], ["Ge", 0.5014, 0.4986, 0.2703], ["Ge", 0.7486, 0.7514, 0.2703], ["Ge", 0.3736, 0.1236, 0.2251], ["Ge", 0.3736, 0.6236, 0.2251], ["Ge", 0.8736, 0.1236, 0.2251], ["Ge", 0.8736, 0.6236, 0.2251], ["Si", 0.1264, 0.3764, 0.2251], ["Si", 0.1264, 0.8764, 0.2251], ["Si", 0.6264, 0.3764, 0.2251], ["Si", 0.6264, 0.8764, 0.2251], ["Si", 0.2486, 0.9986, 0.1809], ["Si", 0.2486, 0.4986, 0.1809], ["Si", 0.7486, 0.9986, 0.1809], ["Si", 0.7486, 0.4986, 0.1809], ["Ge", 0.0014, 0.2514, 0.1809], ["Ge", 0.0014, 0.7514, 0.1809], ["Ge", 0.5014, 0.2514, 0.1809], ["Ge", 0.5014, 0.7514, 0.1809], ["Ge", 0.1264, 0.1236, 0.1356], ["Ge", 0.3736, 0.3764, 0.1356], ["Ge", 0.1264, 0.6236, 0.1356], ["Ge", 0.3736, 0.8764, 0.1356], ["Ge", 0.6264, 0.1236, 0.1356], ["Ge", 0.8736, 0.3764, 0.1356], ["Ge", 0.6264, 0.6236, 0.1356], ["Ge", 0.8736, 0.8764, 0.1356], ["Ge", 0.0053, 0.0006, 0.0885], ["Ge", 0.2497, 0.2469, 0.0884], ["Ge", 0.0009, 0.5055, 0.0888], ["Ge", 0.2501, 0.7471, 0.089], ["Ge", 0.5052, 0.9984, 0.0874], ["Ge", 0.7529, 0.2481, 0.0876], ["Ge", 0.5024, 0.5032, 0.0895], ["Ge", 0.7531, 0.7484, 0.0868], ["Ge", 0.3747, 0.1193, 0.0413], ["Ge", 0.3725, 0.6203, 0.0421], ["Ge", 0.8846, 0.1244, 0.0404], ["Ge", 0.8784, 0.624, 0.0385], ["Si", 0.1329, 0.3856, 0.047], ["Si", 0.1363, 0.8797, 0.045], ["Si", 0.6385, 0.3907, 0.0464], ["Si", 0.6394, 0.8817, 0.0415], ["Si", 0.2775, 0.9686, 0.9967], ["Si", 0.2757, 0.4696, 0.9982], ["Si", 0.7856, 0.9812, 0.9947], ["Si", 0.7729, 0.48, 0.9939], ["Ge", 0.9937, 0.2844, 0.0006], ["Ge", 0.998, 0.7763, 0.9971], ["Ge", 0.4954, 0.2767, 0.0078], ["Ge", 0.4934, 0.7644, 0.001], ["O", 0.1633, 0.5413, 0.8644], ["O", 0.895, 0.4572, 0.8319], ["O", 0.5528, 0.0465, 0.6852], ["O", 0.7433, 0.6969, 0.4908], ["Zr", 0.7726, 0.8771, 0.6247], ["O", 0.6323, 0.8093, 0.667], ["Zr", 0.6903, 0.6515, 0.6951], ["O", 0.6829, 0.8669, 0.7578], ["O", 0.8539, 0.7691, 0.6746], ["O", 0.7959, 0.5493, 0.6527], ["Zr", 0.8081, 0.294, 0.8253], ["O", 0.8601, 0.3337, 0.7534], ["O", 0.5511, 0.6518, 0.7478], ["O", 0.7462, 0.0565, 0.6131], ["O", 0.3623, 0.5177, 0.6234], ["O", 0.8846, 0.0515, 0.7051], ["O", 0.5275, 0.8652, 0.5036], ["O", 0.2782, 0.9922, 0.8711], ["O", 0.4066, 0.0499, 0.514], ["Zr", 0.1412, 0.3865, 0.9096], ["O", 0.6399, 0.5466, 0.5743], ["O", 0.0048, 0.6689, 0.584], ["O", 0.4892, 0.7677, 0.5771], ["O", 0.0676, 0.2807, 0.7033], ["O", 0.7112, 0.6655, 0.8305], ["Zr", 0.8898, 0.2251, 0.7008], ["O", 0.5313, 0.7241, 0.9475], ["O", 0.0816, 0.2694, 0.9547], ["Zr", 0.6425, 0.1715, 0.9097], ["O", 0.394, 0.5649, 0.8064], ["Zr", 0.5111, 0.192, 0.5442], ["O", 0.5145, 0.0432, 0.7734], ["Zr", 0.6603, 0.9857, 0.8121], ["O", 0.8791, 0.8783, 0.9748], ["O", 0.3289, 0.7565, 0.8984], ["Zr", 0.4112, 0.6866, 0.6289], ["O", 0.9738, 0.1907, 0.638], ["O", 0.2758, 0.771, 0.5981], ["O", 0.7572, 0.2849, 0.8851], ["O", 0.9627, 0.1663, 0.5465], ["O", 0.38, 0.879, 0.7478], ["Zr", 0.6826, 0.4343, 0.6176], ["O", 0.2021, 0.9895, 0.9538], ["O", 0.8649, 0.3722, 0.9851], ["O", 0.6082, 0.1322, 0.4844], ["O", 0.9707, 0.6585, 0.8031], ["O", 0.5335, 0.5781, 0.8726], ["Zr", 0.5349, 0.8984, 0.7167], ["O", 0.3197, 0.5273, 0.7137], ["Zr", 0.1304, 0.1174, 0.5361], ["Zr", 0.6184, 0.6914, 0.5352], ["Zr", 0.4392, 0.4129, 0.6857], ["O", 0.176, 0.6996, 0.745], ["O", 0.2768, 0.3244, 0.6655], ["Zr", 0.994, 0.9106, 0.6922], ["O", 0.1925, 0.2101, 0.5946], ["O", 0.1711, 0.2199, 0.8753], ["Zr", 0.3571, 0.1814, 0.8782], ["O", 0.738, 0.7883, 0.5755], ["Zr", 0.1451, 0.1793, 0.6565], ["O", 0.1505, 0.9787, 0.799], ["O", 0.8528, 0.7184, 0.8973], ["Zr", 0.0792, 0.0873, 0.8468], ["O", 0.0889, 0.7647, 0.6591], ["Zr", 0.5835, 0.5595, 0.8056], ["Zr", 0.6723, 0.6588, 0.9041], ["O", 0.6955, 0.1604, 0.7946], ["O", 0.2103, 0.2344, 0.4987], ["O", 0.6349, 0.3905, 0.8029], ["Zr", 0.1735, 0.8539, 0.907], ["O", 0.3539, 0.1576, 0.8142], ["Zr", 0.8205, 0.7581, 0.7847], ["O", 0.0848, 0.7672, 0.8601], ["Zr", 0.4696, 0.8804, 0.9055], ["Zr", 0.8504, 0.2087, 0.5911], ["Zr", 0.2744, 0.3807, 0.5938], ["Zr", 0.1003, 0.8231, 0.5981], ["Zr", 0.5255, 0.2305, 0.7911], ["O", 0.5029, 0.9095, 0.8403], ["O", 0.0878, 0.486, 0.6373], ["O", 0.3789, 0.372, 0.9886], ["O", 0.0788, 0.0229, 0.4854], ["O", 0.1226, 0.6367, 0.4692], ["O", 0.1607, 0.4465, 0.5524], ["O", 0.759, 0.2687, 0.6576], ["O", 0.1372, 0.0143, 0.6776], ["O", 0.8216, 0.8887, 0.8294], ["O", 0.9474, 0.1789, 0.8247], ["O", 0.4055, 0.3219, 0.5577], ["Zr", 0.9703, 0.6212, 0.6532], ["O", 0.9541, 0.4831, 0.4985], ["O", 0.3329, 0.3828, 0.8852], ["O", 0.0801, 0.7538, 0.9495], ["O", 0.3914, 0.8829, 0.98], ["O", 0.0047, 0.9764, 0.8899], ["O", 0.5695, 0.5414, 0.6654], ["O", 0.286, 0.7987, 0.4987], ["O", 0.7878, 0.6063, 0.7477], ["O", 0.4126, 0.7556, 0.6864], ["O", 0.493, 0.0876, 0.5939], ["O", 0.4801, 0.3163, 0.7365], ["Zr", 0.8287, 0.9107, 0.8967], ["O", 0.7186, 0.0431, 0.8701], ["Zr", 0.9477, 0.4896, 0.7697], ["O", 0.5265, 0.2297, 0.8596], ["Zr", 0.3489, 0.69, 0.752], ["O", 0.9553, 0.9187, 0.62], ["O", 0.9675, 0.8449, 0.7526], ["O", 0.002, 0.5537, 0.7101], ["O", 0.113, 0.4363, 0.7662], ["O", 0.667, 0.2569, 0.5754], ["Zr", 0.1544, 0.4499, 0.7044], ["Zr", 0.3415, 0.5589, 0.8691], ["Zr", 0.9985, 0.4964, 0.5601], ["O", 0.4729, 0.0602, 0.9133], ["O", 0.2216, 0.5056, 0.9523], ["O", 0.7447, 0.0371, 0.9488], ["O", 0.7178, 0.5445, 0.9522], ["O", 0.8911, 0.8732, 0.4639], ["O", 0.8652, 0.3948, 0.5866], ["O", 0.2911, 0.7841, 0.8097], ["Zr", 0.6045, 0.153, 0.6389], ["O", 0.5723, 0.2474, 0.9604], ["O", 0.1931, 0.9605, 0.5641], ["Zr", 0.3675, 0.8811, 0.5451], ["O", 0.653, 0.8389, 0.9001], ["Zr", 0.3513, 0.9644, 0.8055], ["O", 0.3977, 0.3675, 0.4669], ["Zr", 0.9842, 0.6032, 0.8709], ["Zr", 0.1119, 0.7933, 0.7944], ["O", 0.9885, 0.4725, 0.9116], ["O", 0.5349, 0.3227, 0.6403], ["O", 0.5232, 0.5783, 0.4954]]}, "structure_after_r2scan": {"lattice_angstrom": [[11.229, 0.0, 0.0], [0.0, 11.229, 0.0], [0.0, 0.0, 31.044]], "sites_fractional": [["Ge", 0.9793, 0.9771, 0.444], ["Ge", 0.2694, 0.2714, 0.4516], ["Ge", 0.0138, 0.524, 0.4507], ["Ge", 0.2226, 0.7346, 0.4515], ["Ge", 0.5061, 0.9925, 0.4705], ["Ge", 0.7285, 0.2358, 0.47], ["Ge", 0.4824, 0.4856, 0.4523], ["Ge", 0.7723, 0.7704, 0.447], ["Ge", 0.376, 0.1124, 0.4103], ["Ge", 0.3675, 0.622, 0.4071], ["Ge", 0.854, 0.1318, 0.4105], ["Ge", 0.872, 0.6216, 0.4022], ["Si", 0.1263, 0.3798, 0.4068], ["Si", 0.1243, 0.8726, 0.4024], ["Si", 0.6299, 0.368, 0.4112], ["Si", 0.6222, 0.8847, 0.4083], ["Si", 0.2506, 0.9985, 0.3624], ["Si", 0.247, 0.4993, 0.3618], ["Si", 0.7471, 0.0007, 0.3629], ["Si", 0.7429, 0.4919, 0.3631], ["Ge", 0.9966, 0.2485, 0.365], ["Ge", 0.0006, 0.7481, 0.36], ["Ge", 0.5017, 0.2477, 0.3655], ["Ge", 0.5004, 0.7523, 0.3645], ["Ge", 0.1264, 0.1236, 0.3165], ["Ge", 0.3736, 0.3764, 0.3165], ["Ge", 0.1264, 0.6236, 0.3165], ["Ge", 0.3736, 0.8764, 0.3165], ["Ge", 0.6264, 0.1236, 0.3165], ["Ge", 0.8736, 0.3764, 0.3165], ["Ge", 0.6264, 0.6236, 0.3165], ["Ge", 0.8736, 0.8764, 0.3165], ["Ge", 0.0014, 0.9986, 0.2703], ["Ge", 0.2486, 0.2514, 0.2703], ["Ge", 0.0014, 0.4986, 0.2703], ["Ge", 0.2486, 0.7514, 0.2703], ["Ge", 0.5014, 0.9986, 0.2703], ["Ge", 0.7486, 0.2514, 0.2703], ["Ge", 0.5014, 0.4986, 0.2703], ["Ge", 0.7486, 0.7514, 0.2703], ["Ge", 0.3736, 0.1236, 0.2251], ["Ge", 0.3736, 0.6236, 0.2251], ["Ge", 0.8736, 0.1236, 0.2251], ["Ge", 0.8736, 0.6236, 0.2251], ["Si", 0.1264, 0.3764, 0.2251], ["Si", 0.1264, 0.8764, 0.2251], ["Si", 0.6264, 0.3764, 0.2251], ["Si", 0.6264, 0.8764, 0.2251], ["Si", 0.2486, 0.9986, 0.1809], ["Si", 0.2486, 0.4986, 0.1809], ["Si", 0.7486, 0.9986, 0.1809], ["Si", 0.7486, 0.4986, 0.1809], ["Ge", 0.0014, 0.2514, 0.1809], ["Ge", 0.0014, 0.7514, 0.1809], ["Ge", 0.5014, 0.2514, 0.1809], ["Ge", 0.5014, 0.7514, 0.1809], ["Ge", 0.1264, 0.1236, 0.1356], ["Ge", 0.3736, 0.3764, 0.1356], ["Ge", 0.1264, 0.6236, 0.1356], ["Ge", 0.3736, 0.8764, 0.1356], ["Ge", 0.6264, 0.1236, 0.1356], ["Ge", 0.8736, 0.3764, 0.1356], ["Ge", 0.6264, 0.6236, 0.1356], ["Ge", 0.8736, 0.8764, 0.1356], ["Ge", 0.0025, 0.0018, 0.089], ["Ge", 0.2492, 0.247, 0.0891], ["Ge", 0.9996, 0.506, 0.0894], ["Ge", 0.2485, 0.7473, 0.0897], ["Ge", 0.5028, 0.9987, 0.0879], ["Ge", 0.751, 0.2491, 0.0884], ["Ge", 0.4999, 0.5034, 0.0899], ["Ge", 0.7523, 0.7486, 0.0878], ["Ge", 0.3707, 0.1181, 0.0411], ["Ge", 0.3665, 0.618, 0.0422], ["Ge", 0.8783, 0.1235, 0.0403], ["Ge", 0.8751, 0.6235, 0.039], ["Si", 0.1293, 0.3835, 0.0479], ["Si", 0.1324, 0.8789, 0.0462], ["Si", 0.6341, 0.3885, 0.0471], ["Si", 0.6356, 0.8793, 0.0424], ["Si", 0.2729, 0.965, 0.998], ["Si", 0.2698, 0.4664, 0.9989], ["Si", 0.7783, 0.9786, 0.9958], ["Si", 0.7682, 0.4786, 0.996], ["Ge", 0.9896, 0.2835, 0.0027], ["Ge", 0.9932, 0.7768, 0.9994], ["Ge", 0.4921, 0.2744, 0.0089], ["Ge", 0.4899, 0.7608, 0.0034], ["O", 0.1502, 0.5383, 0.8651], ["O", 0.8797, 0.4477, 0.8319], ["O", 0.5301, 0.0373, 0.6841], ["O", 0.7291, 0.6918, 0.4919], ["Zr", 0.7573, 0.8688, 0.6255], ["O", 0.6169, 0.7995, 0.6678], ["Zr", 0.6727, 0.6404, 0.6953], ["O", 0.6636, 0.8576, 0.7587], ["O", 0.8381, 0.759, 0.6757], ["O", 0.7785, 0.538, 0.6539], ["Zr", 0.7913, 0.285, 0.8246], ["O", 0.8419, 0.3249, 0.7531], ["O", 0.5347, 0.6399, 0.7482], ["O", 0.7282, 0.047, 0.6128], ["O", 0.3419, 0.51, 0.6253], ["O", 0.8656, 0.0397, 0.7046], ["O", 0.5178, 0.8634, 0.506], ["O", 0.254, 0.9932, 0.8697], ["O", 0.3911, 0.045, 0.5125], ["Zr", 0.1283, 0.3818, 0.9096], ["O", 0.6185, 0.5433, 0.5769], ["O", 0.9894, 0.6576, 0.5841], ["O", 0.4736, 0.7633, 0.578], ["O", 0.0492, 0.2689, 0.704], ["O", 0.6971, 0.6572, 0.8314], ["Zr", 0.8709, 0.2138, 0.7004], ["O", 0.5222, 0.7178, 0.9497], ["O", 0.0754, 0.2677, 0.956], ["Zr", 0.6273, 0.1638, 0.9095], ["O", 0.3806, 0.5583, 0.8074], ["Zr", 0.4921, 0.188, 0.5434], ["O", 0.4966, 0.0336, 0.7735], ["Zr", 0.6416, 0.977, 0.8126], ["O", 0.8735, 0.8767, 0.9779], ["O", 0.3157, 0.7583, 0.9003], ["Zr", 0.3958, 0.6777, 0.6289], ["O", 0.9559, 0.1804, 0.6385], ["O", 0.2598, 0.7642, 0.5994], ["O", 0.7425, 0.2752, 0.8848], ["O", 0.9508, 0.1629, 0.5477], ["O", 0.3644, 0.8674, 0.7481], ["Zr", 0.6641, 0.4251, 0.6179], ["O", 0.1995, 0.9831, 0.9545], ["O", 0.8615, 0.3716, 0.9878], ["O", 0.5967, 0.1267, 0.4856], ["O", 0.9543, 0.6506, 0.8031], ["O", 0.5191, 0.5716, 0.8739], ["Zr", 0.5176, 0.8898, 0.7163], ["O", 0.3007, 0.5153, 0.7157], ["Zr", 0.1184, 0.1122, 0.5367], ["Zr", 0.6026, 0.6868, 0.5361], ["Zr", 0.4204, 0.4036, 0.6863], ["O", 0.1603, 0.6916, 0.7456], ["O", 0.2583, 0.3151, 0.6665], ["Zr", 0.9784, 0.9, 0.6924], ["O", 0.175, 0.2038, 0.5957], ["O", 0.1537, 0.2163, 0.8752], ["Zr", 0.3388, 0.1726, 0.8781], ["O", 0.7241, 0.7765, 0.5773], ["Zr", 0.1285, 0.1687, 0.6573], ["O", 0.1362, 0.97, 0.7975], ["O", 0.8399, 0.713, 0.8985], ["Zr", 0.0663, 0.0819, 0.8453], ["O", 0.0713, 0.7544, 0.6586], ["Zr", 0.5699, 0.551, 0.806], ["Zr", 0.6597, 0.6508, 0.905], ["O", 0.6775, 0.1508, 0.795], ["O", 0.2004, 0.2286, 0.4993], ["O", 0.6174, 0.3808, 0.8043], ["Zr", 0.1577, 0.853, 0.9071], ["O", 0.3368, 0.1506, 0.8138], ["Zr", 0.8047, 0.7523, 0.7843], ["O", 0.0688, 0.7614, 0.8606], ["Zr", 0.459, 0.8734, 0.9075], ["Zr", 0.8332, 0.1993, 0.5913], ["Zr", 0.2537, 0.3742, 0.5949], ["Zr", 0.0848, 0.8138, 0.5976], ["Zr", 0.5069, 0.2213, 0.7911], ["O", 0.4842, 0.9054, 0.842], ["O", 0.0688, 0.4731, 0.6377], ["O", 0.3744, 0.3702, 0.9907], ["O", 0.0671, 0.0133, 0.488], ["O", 0.1126, 0.6343, 0.4711], ["O", 0.142, 0.4378, 0.5524], ["O", 0.7408, 0.2572, 0.6572], ["O", 0.1208, 0.0041, 0.679], ["O", 0.8048, 0.8799, 0.8297], ["O", 0.9303, 0.1701, 0.8247], ["O", 0.3879, 0.316, 0.5604], ["Zr", 0.9528, 0.6112, 0.6529], ["O", 0.9403, 0.4791, 0.4979], ["O", 0.3183, 0.3768, 0.8855], ["O", 0.0691, 0.7535, 0.9506], ["O", 0.3882, 0.8802, 0.9835], ["O", 0.9921, 0.9721, 0.8893], ["O", 0.5519, 0.5298, 0.6665], ["O", 0.2749, 0.7936, 0.5006], ["O", 0.7686, 0.5972, 0.749], ["O", 0.397, 0.7438, 0.6868], ["O", 0.4724, 0.0799, 0.5925], ["O", 0.4628, 0.3078, 0.7371], ["Zr", 0.8158, 0.9038, 0.8962], ["O", 0.7028, 0.0336, 0.8704], ["Zr", 0.9272, 0.4819, 0.7693], ["O", 0.509, 0.2188, 0.8603], ["Zr", 0.3334, 0.6787, 0.7524], ["O", 0.9395, 0.9087, 0.6204], ["O", 0.951, 0.8376, 0.7533], ["O", 0.9851, 0.547, 0.7102], ["O", 0.0918, 0.4254, 0.7664], ["O", 0.6467, 0.2485, 0.5757], ["Zr", 0.1351, 0.4392, 0.7048], ["Zr", 0.3288, 0.552, 0.8698], ["Zr", 0.9797, 0.4864, 0.5596], ["O", 0.4545, 0.0527, 0.915], ["O", 0.2142, 0.4996, 0.9528], ["O", 0.7341, 0.0298, 0.9496], ["O", 0.7112, 0.5407, 0.9541], ["O", 0.8817, 0.8692, 0.4668], ["O", 0.8448, 0.3862, 0.5868], ["O", 0.2755, 0.7758, 0.8108], ["Zr", 0.5846, 0.1428, 0.6378], ["O", 0.566, 0.2424, 0.9611], ["O", 0.1801, 0.9563, 0.5661], ["Zr", 0.3541, 0.8789, 0.5466], ["O", 0.6406, 0.8306, 0.9005], ["Zr", 0.3338, 0.9557, 0.805], ["O", 0.3911, 0.3615, 0.4693], ["Zr", 0.9698, 0.5975, 0.8706], ["Zr", 0.0967, 0.7846, 0.7946], ["O", 0.9759, 0.4691, 0.9123], ["O", 0.5176, 0.3121, 0.6415], ["O", 0.5077, 0.5723, 0.4977]]}, "definitions": "The barrier for holes is the channel's valence edge less the insulator's, and that for electrons is the insulator's conduction edge less the channel's. By our own rule, the glass's valence edge passes over one filled level for every 20 anions, which in oxides usually puts it 0.2 to 0.7 eV under the highest, and with nitrogen can put it further. Its conduction edge passes over up to as many empty levels that are spread over fewer than ten atoms.", "run_times": ["r²SCAN and HSE06 on the channel's crystal in our DFT code (8 atoms): 227 s on 16 vCPUs (AMD EPYC).", "melt, quench and vibrations of the glass with PET-MAD, 6 runs (99 atoms): 888 to 1,535 s each on 4 vCPUs (AMD EPYC, Intel Xeon).", "r²SCAN relaxation of the glass in our DFT code, 6 runs (99 atoms): 70 to 394 s each on 16 vCPUs (AMD EPYC, Intel Xeon).", "levels of the glass in our DFT code, once with HSE06 and twice with dielectric-dependent PBE0, 6 runs (99 atoms): 195 to 486 s each on 16 vCPUs (AMD EPYC, Intel Xeon).", "melt and quench of the insulator on the channel with PET-MAD, 10 runs (221 atoms): 616 to 1,174 s each on 16 vCPUs (AMD EPYC, Intel Xeon).", "r²SCAN relaxation of the stack in our DFT code, 10 runs (221 atoms): 166 to 935 s each on 16 vCPUs (AMD EPYC, Intel Xeon)."]}